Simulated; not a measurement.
{"formula": "Cs2Tb2HfTe6", "space_group": "C2/m", "property": "effective masses", "method": {"name": "r²SCAN+rVV10 without spin–orbit coupling or phonons, as the bare bands' conductivity masses, averaged over each edge's carriers at 300 K", "program": "Our DFT code and BoltzTraP2 26.3.1", "known_error": "We have no test with 4f electrons in the core, and in our tests against HSE06 with spin–orbit coupling, r²SCAN's mean masses were 8% off for the electrons of 12 semiconductors and 13% off for the holes of nine, which were mostly too light."}, "notes": ["A carrier's mass is the harmonic mean over directions.", "The distance to the next band is the least at one k-point, among the states within 0.1 eV of the edge.", "Spin–orbit coupling on its heavy atoms can change the masses markedly.", "Real 4f levels, which are left out, can lie within the gap, and then take the place of a band edge.", "Coordinates of k are in the reciprocal axes of the conventional cell.", "The remaining notes are on the crystal's structure and ground state.", "Tb is calculated as trivalent, with its 4f electrons held in the core, so their moment and levels are left out. Its PAW file is pslibrary's, regenerated with an added f projector that was set by agreement with VASP.", "Without spin–orbit coupling, a narrow gap in r²SCAN+rVV10 of a compound of Sb, Te, Hg or Tl can be too wide as well as too narrow.", "With spin–orbit coupling a gap in r²SCAN+rVV10 is usually too narrow, so it needn't be nearer the real one than the gap without.", "The ground state's values with spin–orbit coupling are our DFT code's without it, plus the changes that VASP finds in r²SCAN, since our DFT code can't add it with our PAW files that hold 4f electrons in the core."], "caution": "The crystal's structure or ground state is in some doubt; see the notes after the results.", "values": {"electron_mass_mₑ": 0.57, "electron_masses_by_direction_mₑ": {"along b": 0.31, "at 4° from the normal to the bc plane": 0.73, "at 4° from c": 1.6}, "electron_density_of_states_mass_mₑ": 0.89, "effective_density_of_conduction_states_at_300_K_per_cm3": 2.1e+19, "conduction_bottom_at": "zone-boundary point k = (0, 1, 0)", "distance_to_the_next_conduction_band_eV": 0.22, "hole_mass_mₑ": 0.46, "hole_masses_by_direction_mₑ": {"along b": 0.31, "along a": 0.32, "normal to the ab plane": 10}, "hole_density_of_states_mass_mₑ": 1.1, "effective_density_of_valence_states_at_300_K_per_cm3": 3.1e+19, "valence_top_at": "Γ", "distance_to_the_next_valence_band_eV": 0.0}, "structure": {"cell": {"a": 7.501, "b": 12.966, "c": 9.418, "beta": 106.33}, "sites": [["Cs", "4g", 0, 0.1722, 0], ["Tb", "4h", 0, 0.3321, 0.5], ["Hf", "2c", 0, 0, 0.5], ["Te", "4i", 0.2521, 0, 0.3129], ["Te", "8j", 0.2265, 0.1565, 0.6893]], "relaxed_in": "r²SCAN+rVV10", "starting_structure": "a calculated one from the Alexandria database"}, "ground_state": {"method": "r²SCAN+rVV10", "program": "our DFT code", "energy_above_hull_meV_per_atom": 17, "magnetic_order_without_4f_moments": "none"}, "notes_on_the_results": {"notes": ["The remaining notes are on the crystal's structure and ground state.", "The ground state's band edges weren't searched for again with spin–orbit coupling, so its gap with that may be too wide."]}, "run_times": {"this_property": ["Our DFT code, r²SCAN+rVV10 single point with band energies, 6 runs (11 atoms, 3×3×3 k-mesh): from 20 s (bands at 42 k-points) to 92 s (bands at 320 k-points) on 16 vCPUs (Intel Xeon), summing to 4.2 min.", "Our DFT code, r²SCAN+rVV10 single point with band energies (11 atoms, 3×3×3 k-mesh, bands at 1 k-point): 17 s on 4 vCPUs (Intel Xeon).", "BoltzTraP2, band interpolation and Boltzmann transport (11 atoms, 5 bands, 802 irreducible k-points): 24 s on 4 vCPUs (Intel Xeon).", "Together these used 70 vCPU-minutes."]}}